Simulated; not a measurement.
{"material": "K(110) on RuB₂(110) (ruthenium diboride structure)", "family": "metal films on borides", "design": {"metal": "K(110)", "substrate": "RuB2(110)"}, "interface": "K(110) on RuB₂(110) (ruthenium diboride structure)", "metal_structure": "bcc", "model": "A clean film on a clean face, at 0 K. It is strained to a common cell with at least six of its atoms to a layer, and never to a smaller one or a multiple of that, even where the two lattices match, so it usually meets the face at many different sites. The work of adhesion is the work to part them, or twice the metal's surface energy if that is less. The contact angle follows from it by the Young–Dupré equation.", "method": "r²SCAN+rVV10 with PAW at 450 eV, in the DFT code. The learned potential PET-MAD searched for the face's reconstruction and the film's placing, and DFT relaxed the lowest that it found, with the ceramic's lower half held and the film's outer layers rigid. There is no dipole correction. Each material's crystal and surface energy, and an insulator's band edges, were calculated once beforehand, and aren't among this design's timed runs.", "check_against_measurements": {"summary": "The work of adhesion was compared with published wetting, mostly read at second hand (Samsonov 1973, Passerone 2006 and 2007, and others). Nearly all is of liquid drops, whose works were divided by 0.78, the median ratio of the liquids' measured tensions to the calculated surface energies. On 18 pairs, changes were 1.21 J/m² off, against 1.36 for predicting none. All 18 were calculated to wet fully, though 13 were measured at over 90°, perhaps on oxidised faces. Each value is then twice the metal's surface energy, whatever the substrate. With one disputed pair, Cu on TiB₂, the method is no better than predicting no change. The height is unchecked. Those pairs are all on TiB₂, ZrB₂ and HfB₂, so the other borides are unchecked, as are films of Sb, Bi and compounds.", "properties": {"work of adhesion": {"bar": "missed, with an error in a change of 1.21 J/m² where at most 0.45 was allowed, and 55% of signs right where 80% were needed", "least_change_taken_as_resolved": "1.3 J/m²"}}}, "known_limit": "The work to part is the strained film's, while the metal's surface energy is the unstrained one. The contact angle, the cap on the work of adhesion and any interface energy therefore mix the two, and may be biased where the strain changes the film's area by over 5%, as it does in this cell. The size of that bias wasn't calculated.", "caution": "Some of these results are doubtful; see the notes after them.", "work_of_adhesion_J_per_m2": 0.26, "work_to_part_J_per_m2": 1.4, "work_to_part_before_sides_relax_J_per_m2": 1.5, "work_to_part_by_PET_MAD_J_per_m2": 1.09, "given_back_as_sides_relax_J_per_m2": {"film": 0.08, "ceramic": 0.02}, "contact_angle_degrees": 0, "metal_surface_energy_J_per_m2": 0.13, "ceramic_surface_energy_mean_of_both_faces_J_per_m2": 2.53, "first_layer_above_highest_ceramic_atom_angstrom": 2.48, "first_layer_to_nearest_ceramic_atom": {"K–B": {"least_angstrom": 2.82, "mean_angstrom": 2.96, "film_atoms": 7, "film_atoms_near_the_least": 7, "near_means_within_angstrom": 0.35}, "K–Ru": {"least_angstrom": 3.21, "mean_angstrom": 3.45, "film_atoms": 7, "film_atoms_near_the_least": 5, "near_means_within_angstrom": 0.35}}, "in_the_top_angstrom_of_a_cell_of_the_bare_face": "4 B and 2 Ru", "area_angstrom2": 131.9, "film_principal_strains": [0.0169, -0.0679], "angle_as_laid_between_film_shortest_in_plane_bond_and_face_shortest_repeat_degrees": 21.1, "k_mesh": [3, 2, 1], "crystals": ["RuB₂ is indexed in Pmmn, with a = 2.862 Å, b = 4.634 Å, c = 4.035 Å, as DFT relaxed it. It started from the Crystallography Open Database's entry 1510818, which PET-MAD relaxed first."], "structure_relaxed_by_PET_MAD": {"cell_angstrom": [[-10.894, 4.035, 0.0], [0.0, -12.104, 0.0], [0.0, 0.0, 33.311]], "elements": ["B", "B", "B", "B", "B", "B", "B", "B", "B", "B", "B", "B", "Ru", "Ru", "Ru", "Ru", "Ru", "Ru", "Ru", "Ru", "Ru", "Ru", "Ru", "Ru", "B", "B", "B", "B", "B", "B", "B", "B", "B", "B", "B", "B", "B", "B", "B", "B", "B", "B", "B", "B", "B", "B", "B", "B", "Ru", "Ru", "Ru", "Ru", "Ru", "Ru", "Ru", "Ru", "Ru", "Ru", "Ru", "Ru", "B", "B", "B", "B", "B", "B", "B", "B", "B", "B", "B", "B", "B", "B", "B", "B", "B", "B", "B", "B", "B", "B", "B", "B", "Ru", "Ru", "Ru", "Ru", "Ru", "Ru", "Ru", "Ru", "Ru", "Ru", "Ru", "Ru", "B", "B", "B", "B", "B", "B", "B", "B", "B", "B", "B", "B", "B", "B", "B", "B", "B", "B", "B", "B", "B", "B", "B", "B", "Ru", "Ru", "Ru", "Ru", "Ru", "Ru", "Ru", "Ru", "Ru", "Ru", "Ru", "Ru", "B", "B", "B", "B", "B", "B", "B", "B", "B", "B", "B", "B", "K", "K", "K", "K", "K", "K", "K", "K", "K", "K", "K", "K", "K", "K", "K", "K", "K", "K", "K", "K", "K", "K", "K", "K", "K", "K", "K", "K"], "positions_angstrom": [[-1.672, -6.628, 5.5], [-7.119, -6.628, 5.5], [-1.672, -2.593, 5.5], [-7.119, -2.593, 5.5], [-1.672, -10.663, 5.5], [-7.119, 1.442, 5.5], [-4.396, -5.475, 5.5], [-9.843, -5.475, 5.5], [-4.396, -1.441, 5.5], [-9.843, -1.441, 5.5], [-4.396, -9.51, 5.5], [-9.843, 2.594, 5.5], [-2.494, -4.648, 5.904], [-7.941, -4.648, 5.904], [-2.494, -0.614, 5.904], [-7.941, -0.614, 5.904], [-2.494, -8.683, 5.904], [-7.941, -8.683, 5.904], [-5.218, -7.455, 5.906], [-10.665, -7.455, 5.906], [-5.218, -3.42, 5.906], [-10.665, -3.42, 5.906], [-5.218, 0.614, 5.906], [-10.665, 0.614, 5.906], [-0.543, -5.476, 6.182], [-5.989, -5.476, 6.182], [-0.543, -1.441, 6.182], [-5.989, -1.441, 6.182], [-0.543, -9.51, 6.182], [-5.989, -9.51, 6.182], [-3.267, -6.627, 6.18], [-8.714, -6.627, 6.18], [-3.267, -2.593, 6.18], [-8.714, -2.593, 6.18], [-3.267, -10.662, 6.18], [-8.714, 1.442, 6.18], [-0.165, -6.604, 7.791], [-5.612, -6.604, 7.791], [-0.165, -2.57, 7.791], [-5.612, -2.57, 7.791], [-0.165, -10.639, 7.791], [-5.612, 1.465, 7.791], [-2.888, -5.5, 7.791], [-8.335, -5.5, 7.791], [-2.888, -1.465, 7.791], [-8.335, -1.465, 7.791], [-2.888, -9.535, 7.791], [-8.335, 2.57, 7.791], [-0.932, -4.644, 8.297], [-6.379, -4.644, 8.297], [-0.932, -0.609, 8.297], [-6.379, -0.609, 8.297], [-0.932, -8.679, 8.297], [-6.379, -8.679, 8.297], [-3.655, -7.46, 8.296], [-9.101, -7.46, 8.296], [-3.655, -3.425, 8.296], [-9.101, -3.425, 8.296], [-3.655, 0.609, 8.296], [-9.101, 0.609, 8.296], [-4.43, -5.498, 8.753], [-9.877, -5.498, 8.753], [-4.43, -1.463, 8.753], [-9.877, -1.463, 8.753], [-4.43, -9.532, 8.753], [-9.877, 2.572, 8.753], [-1.707, -6.607, 8.753], [-7.154, -6.607, 8.753], [-1.707, -2.572, 8.753], [-7.154, -2.572, 8.753], [-1.707, -10.642, 8.753], [-7.154, 1.463, 8.753], [-4.098, -6.607, 10.236], [-9.54, -6.605, 10.231], [-4.095, -2.569, 10.234], [-9.54, -2.57, 10.231], [-4.095, 1.466, 10.238], [-9.543, 1.464, 10.232], [-1.375, -5.498, 10.232], [-6.817, -5.5, 10.234], [-1.372, -1.463, 10.236], [-6.818, -1.464, 10.233], [-1.375, -9.532, 10.235], [-6.814, -9.534, 10.236], [-4.871, -4.651, 10.685], [-10.314, -4.648, 10.675], [-4.869, -0.612, 10.683], [-10.316, -0.613, 10.68], [-4.867, -8.682, 10.693], [-10.317, 3.42, 10.68], [-2.156, -7.457, 10.681], [-7.596, -7.457, 10.683], [-2.15, -3.422, 10.684], [-7.597, -3.423, 10.681], [-2.152, 0.614, 10.683], [-7.596, 0.613, 10.68], [-2.923, -5.503, 11.195], [-8.366, -5.5, 11.193], [-2.92, -1.464, 11.197], [-8.368, -1.468, 11.192], [-2.921, -9.535, 11.205], [-8.366, 2.571, 11.185], [-0.198, -6.603, 11.181], [-5.646, -6.604, 11.204], [-0.201, -2.57, 11.193], [-5.645, -2.571, 11.189], [-0.197, -10.64, 11.182], [-5.643, 1.465, 11.204], [-2.547, -6.643, 12.802], [-7.99, -6.632, 12.796], [-2.546, -2.602, 12.802], [-7.992, -2.603, 12.793], [-2.538, -10.673, 12.801], [-7.988, 1.432, 12.794], [-5.266, -5.488, 12.788], [-10.71, -5.476, 12.766], [-5.27, -1.441, 12.786], [-10.711, -1.443, 12.773], [-5.263, -9.511, 12.801], [-10.72, 2.588, 12.794], [-3.319, -4.673, 13.126], [-8.764, -4.66, 13.128], [-3.318, -0.631, 13.136], [-8.765, -0.631, 13.127], [-3.309, -8.702, 13.168], [-8.764, -8.699, 13.126], [-0.593, -7.456, 13.084], [-6.052, -7.452, 13.132], [-0.606, -3.426, 13.125], [-6.041, -3.422, 13.114], [-0.584, -11.49, 13.102], [-6.044, 0.616, 13.117], [-1.415, -5.459, 13.468], [-6.867, -5.458, 13.514], [-1.42, -1.441, 13.524], [-6.867, -1.428, 13.477], [-1.407, -9.496, 13.484], [-6.879, -9.509, 13.494], [-4.152, -6.648, 13.542], [-9.605, -6.64, 13.47], [-4.159, -2.609, 13.449], [-9.606, -2.605, 13.508], [-4.14, 1.417, 13.51], [-9.594, 1.419, 13.42], [-9.565, 1.146, 16.227], [-14.034, 0.999, 16.1], [-12.696, -2.846, 16.067], [-12.719, -7.053, 16.071], [-7.744, -2.75, 16.047], [-19.147, -2.728, 16.066], [-16.326, 6.645, 16.078], [-8.582, 3.544, 20.329], [-13.27, 3.491, 20.309], [-11.727, -0.505, 20.254], [-10.221, -4.562, 19.899], [-17.86, 3.655, 20.049], [-16.529, -0.536, 20.049], [-14.77, -4.504, 20.253], [-10.117, 1.464, 24.062], [-14.786, 1.464, 24.062], [-13.229, -2.571, 24.062], [-11.673, -6.606, 24.062], [-8.561, -2.571, 24.062], [-17.898, -2.571, 24.062], [-16.342, 5.499, 24.062], [-8.561, 3.481, 27.811], [-13.229, 3.481, 27.811], [-11.673, -0.553, 27.811], [-10.117, -4.588, 27.811], [-17.898, 3.481, 27.811], [-16.342, -0.553, 27.811], [-14.786, -4.588, 27.811]]}, "structure_relaxed_by_DFT": {"cell_angstrom": [[-10.894, 4.035, 0.0], [0.0, -12.104, 0.0], [0.0, 0.0, 33.311]], "elements": ["B", "B", "B", "B", "B", "B", "B", "B", "B", "B", "B", "B", "Ru", "Ru", "Ru", "Ru", "Ru", "Ru", "Ru", "Ru", "Ru", "Ru", "Ru", "Ru", "B", "B", "B", "B", "B", "B", "B", "B", "B", "B", "B", "B", "B", "B", "B", "B", "B", "B", "B", "B", "B", "B", "B", "B", "Ru", "Ru", "Ru", "Ru", "Ru", "Ru", "Ru", "Ru", "Ru", "Ru", "Ru", "Ru", "B", "B", "B", "B", "B", "B", "B", "B", "B", "B", "B", "B", "B", "B", "B", "B", "B", "B", "B", "B", "B", "B", "B", "B", "Ru", "Ru", "Ru", "Ru", "Ru", "Ru", "Ru", "Ru", "Ru", "Ru", "Ru", "Ru", "B", "B", "B", "B", "B", "B", "B", "B", "B", "B", "B", "B", "B", "B", "B", "B", "B", "B", "B", "B", "B", "B", "B", "B", "Ru", "Ru", "Ru", "Ru", "Ru", "Ru", "Ru", "Ru", "Ru", "Ru", "Ru", "Ru", "B", "B", "B", "B", "B", "B", "B", "B", "B", "B", "B", "B", "K", "K", "K", "K", "K", "K", "K", "K", "K", "K", "K", "K", "K", "K", "K", "K", "K", "K", "K", "K", "K", "K", "K", "K", "K", "K", "K", "K"], "positions_angstrom": [[-1.672, -6.628, 5.5], [-7.119, -6.628, 5.5], [-1.672, -2.593, 5.5], [-7.119, -2.593, 5.5], [-1.672, -10.663, 5.5], [-7.119, 1.442, 5.5], [-4.396, -5.475, 5.5], [-9.843, -5.475, 5.5], [-4.396, -1.441, 5.5], [-9.843, -1.441, 5.5], [-4.396, -9.51, 5.5], [-9.843, 2.594, 5.5], [-2.494, -4.648, 5.904], [-7.941, -4.648, 5.904], [-2.494, -0.614, 5.904], [-7.941, -0.614, 5.904], [-2.494, -8.683, 5.904], [-7.941, -8.683, 5.904], [-5.218, -7.455, 5.906], [-10.665, -7.455, 5.906], [-5.218, -3.42, 5.906], [-10.665, -3.42, 5.906], [-5.218, 0.614, 5.906], [-10.665, 0.614, 5.906], [-0.543, -5.476, 6.182], [-5.989, -5.476, 6.182], [-0.543, -1.441, 6.182], [-5.989, -1.441, 6.182], [-0.543, -9.51, 6.182], [-5.989, -9.51, 6.182], [-3.267, -6.627, 6.18], [-8.714, -6.627, 6.18], [-3.267, -2.593, 6.18], [-8.714, -2.593, 6.18], [-3.267, -10.662, 6.18], [-8.714, 1.442, 6.18], [-0.165, -6.604, 7.791], [-5.612, -6.604, 7.791], [-0.165, -2.57, 7.791], [-5.612, -2.57, 7.791], [-0.165, -10.639, 7.791], [-5.612, 1.465, 7.791], [-2.888, -5.5, 7.791], [-8.335, -5.5, 7.791], [-2.888, -1.465, 7.791], [-8.335, -1.465, 7.791], [-2.888, -9.535, 7.791], [-8.335, 2.57, 7.791], [-0.932, -4.644, 8.297], [-6.379, -4.644, 8.297], [-0.932, -0.609, 8.297], [-6.379, -0.609, 8.297], [-0.932, -8.679, 8.297], [-6.379, -8.679, 8.297], [-3.655, -7.46, 8.296], [-9.101, -7.46, 8.296], [-3.655, -3.425, 8.296], [-9.101, -3.425, 8.296], [-3.655, 0.609, 8.296], [-9.101, 0.609, 8.296], [-4.43, -5.498, 8.753], [-9.877, -5.498, 8.753], [-4.43, -1.463, 8.753], [-9.877, -1.463, 8.753], [-4.43, -9.532, 8.753], [-9.877, 2.572, 8.753], [-1.707, -6.607, 8.753], [-7.154, -6.607, 8.753], [-1.707, -2.572, 8.753], [-7.154, -2.572, 8.753], [-1.707, -10.642, 8.753], [-7.154, 1.463, 8.753], [-4.088, -6.601, 10.239], [-9.531, -6.598, 10.234], [-4.085, -2.564, 10.236], [-9.534, -2.563, 10.233], [-4.089, 1.472, 10.239], [-9.535, 1.471, 10.235], [-1.367, -5.502, 10.237], [-6.81, -5.503, 10.239], [-1.367, -1.467, 10.237], [-6.812, -1.467, 10.235], [-1.368, -9.536, 10.237], [-6.807, -9.537, 10.238], [-4.867, -4.64, 10.688], [-10.312, -4.635, 10.679], [-4.867, -0.601, 10.684], [-10.314, -0.602, 10.689], [-4.866, -8.673, 10.699], [-10.316, 3.433, 10.68], [-2.149, -7.462, 10.694], [-7.591, -7.461, 10.69], [-2.145, -3.428, 10.691], [-7.594, -3.427, 10.688], [-2.148, 0.609, 10.689], [-7.59, 0.607, 10.689], [-2.915, -5.503, 11.202], [-8.358, -5.498, 11.201], [-2.912, -1.464, 11.203], [-8.36, -1.466, 11.196], [-2.913, -9.535, 11.206], [-8.36, 2.574, 11.19], [-0.192, -6.6, 11.19], [-5.636, -6.601, 11.206], [-0.193, -2.564, 11.195], [-5.637, -2.566, 11.187], [-0.189, -10.633, 11.182], [-5.636, 1.468, 11.208], [-2.555, -6.63, 12.802], [-7.999, -6.62, 12.781], [-2.553, -2.59, 12.781], [-8.002, -2.593, 12.776], [-2.548, -10.665, 12.777], [-7.993, 1.448, 12.773], [-5.276, -5.486, 12.793], [-10.726, -5.474, 12.758], [-5.28, -1.434, 12.762], [-10.722, -1.44, 12.776], [-5.276, -9.513, 12.795], [-10.748, 2.598, 12.777], [-3.326, -4.661, 13.099], [-8.775, -4.654, 13.108], [-3.325, -0.626, 13.11], [-8.768, -0.621, 13.096], [-3.316, -8.699, 13.126], [-8.781, -8.689, 13.092], [-0.586, -7.452, 13.077], [-6.051, -7.449, 13.107], [-0.606, -3.417, 13.1], [-6.044, -3.415, 13.081], [-0.585, -11.489, 13.07], [-6.046, 0.622, 13.11], [-1.411, -5.472, 13.512], [-6.862, -5.475, 13.532], [-1.422, -1.46, 13.575], [-6.86, -1.44, 13.501], [-1.409, -9.517, 13.519], [-6.882, -9.513, 13.53], [-4.147, -6.623, 13.56], [-9.605, -6.618, 13.503], [-4.162, -2.587, 13.475], [-9.597, -2.578, 13.532], [-4.131, 1.439, 13.535], [-9.596, 1.444, 13.428], [-9.509, 1.095, 16.223], [-13.896, 0.991, 16.066], [-12.943, -3.012, 16.028], [-12.706, -7.237, 16.03], [-7.793, -2.83, 15.997], [-18.945, -2.776, 16.017], [-16.241, 6.556, 16.06], [-8.62, 3.518, 20.305], [-13.242, 3.484, 20.291], [-11.67, -0.544, 20.235], [-10.21, -4.575, 19.95], [-17.831, 3.566, 20.106], [-16.393, -0.568, 20.055], [-14.817, -4.552, 20.321], [-10.116, 1.468, 24.054], [-14.784, 1.468, 24.054], [-13.228, -2.567, 24.054], [-11.672, -6.602, 24.054], [-8.56, -2.567, 24.054], [-17.897, -2.567, 24.054], [-16.341, 5.503, 24.054], [-8.56, 3.486, 27.803], [-13.228, 3.486, 27.803], [-11.672, -0.549, 27.803], [-10.116, -4.584, 27.803], [-17.897, 3.486, 27.803], [-16.341, -0.549, 27.803], [-14.784, -4.584, 27.803]]}, "work_of_adhesion_is_capped": "The calculated work to part is larger than the metal's own work of cohesion, so the work of adhesion is the latter. The work to part is the interface's, and a margin of under about 0.1 J/m² doesn't settle which would break first.", "notes_on_the_results": {"warnings": ["The first layer's atoms have moved sideways against one another by 0.9 Å in rms, so that layer has turned or rearranged under the rest of the film, and the results are for that structure. In PET-MAD this placing takes 1.09 J/m² to part, against a median of 1.09 for all 16."]}, "run_times": ["search of a film's placings with PET-MAD (172 atoms): 149 s on 16 vCPUs (AMD EPYC).", "r²SCAN+rVV10 relaxation of a slab, 5 runs (28 to 172 atoms): 27 to 757 s each on 16 vCPUs (Intel Xeon)."]}